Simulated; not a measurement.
{"formula": "LiAgS", "space_group": "Cmme", "property": "band gap", "method": {"name": "HSE06, without phonons or spin–orbit coupling, but for the values that name the coupling", "program": "dft", "known_error": "In our tests on 80 compounds of Cu or Ag, HSE06 missed the measured gap by 0.35 eV on average, and was usually too narrow."}, "notes": ["Coordinates of k are in the reciprocal axes of the conventional cell."], "values": {"band_gap_eV": 2.64, "gap_type": "indirect", "valence_top_at": "zone-boundary point k = (0, 0, 0.5)", "conduction_bottom_at": "zone-boundary point k = (0, 1, 0)", "least_direct_gap_eV": 3.27, "least_direct_gap_at": "zone-boundary point k = (0, 1, 0)", "band_gap_with_spin_orbit_eV": 2.63}, "structure": {"cell": {"a": 5.965, "b": 6.319, "c": 6.062}, "sites": [["Li", "4a", 0.25, 0, 0], ["Ag", "4f", 0.25, 0.25, 0.5], ["S", "4g", 0, 0.25, 0.1905]], "relaxed_in": "r²SCAN", "starting_structure": "a calculated one from the Open Quantum Materials Database"}, "ground_state": {"method": "r²SCAN", "program": "dft", "energy_above_hull_meV_per_atom": 0, "band_gap_eV": 2.12, "magnetic_order": "none"}, "notes_on_the_results": {"notes": ["The gap with spin–orbit coupling is HSE06's, less the 0.01 eV that the coupling takes from the gap in r²SCAN on this structure."]}, "run_times": {"this_property": ["HSE06 single point with band energies (6 atoms, 108 k-points, bands at 2 k-points): 12 s on 16 vCPUs (AMD EPYC).", "r²SCAN+SOC single point with band energies (6 atoms, 96 k-points, with a search for the band edges over many further k-points): 8 s on 16 vCPUs (AMD EPYC).", "Together these used 5.3 vCPU-minutes.", "Of these, the runs added for a study of the band edges with spin–orbit coupling (methods run: r²SCAN+SOC) used 2.1 vCPU-minutes.", "A calculation may also rest on runs that weren't added for it."]}}